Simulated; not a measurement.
{"formula": "Ti6CoGa2", "space_group": "P-62m", "property": "relaxed structure and formation energy", "method": {"name": "r²SCAN", "program": "dft", "known_error": "On alloys and other crystals with few anions or none in our tests, it missed measured formation enthalpies by 0.05 eV per atom and volumes by 1.5% on average. Its competing phases and elements may have used any of our builds. Put on one zero, their energies agreed within 0.13 meV per atom in nine of ten, but about one magnetic run in fifty ended in another state."}, "notes": ["A learned potential took the relaxation's first steps, and DFT finished it. No distortion of lower symmetry was looked for, except any that an order of spins or orbitals brings, so the crystal may be unstable against one.", "The hull is built from a list of measured and predicted phases of these elements, in the same method. Most of those were relaxed by a learned potential and then loosely by DFT, which in a few left the potential's cell as it was.", "In our tests the cohesive energies of 22 transition metals missed by 0.4 eV per atom on average, and a compound carries its elements' errors in proportion.", "The states at the Fermi level are averaged over about 0.1 eV.", "A label such as Ti1 counts that element's sites, in the structure's order.", "The formation energy is relative to ω-Ti (lower in r²SCAN than its usual form), ferromagnetic fcc Co (lower in r²SCAN than its usual form) and α-Ga.", "Our list of phases has no other structure of this formula, so none was compared.", "r²SCAN puts the magnetic metals Cr, Fe and Co too low in energy beside many of their compounds, so one that has been made can seem unstable, most of all where that element is among its competing phases. In our tests, the formation energies of CoSb, Co₂P, Zr₂Co, HfCo₂, FeGe, FeSi and Cr₃Si lay about 0.1 to 0.2 eV per atom above measured ones, but those of Pt's alloys with Cr or Fe (CrPt₃, FePt, FePt₃ and Fe₃Pt) lay about as far below.", "r²SCAN can give a metal moments that are too large, or that the real one lacks, and can choose the wrong order."], "structure": {"cell": {"a": 7.31, "c": 3.086}, "sites": [["Ti", "3f", 0.3964, 0, 0], ["Ti", "3g", 0.7488, 0, 0.5], ["Co", "1a", 0, 0, 0], ["Ga", "2d", "1/3", "2/3", 0.5]], "relaxed_in": "r²SCAN", "before_relaxation": {"source": "a calculated one from the Alexandria database", "space_group": "P-62m", "cell": {"a": 7.339, "c": 3.079}, "sites": [["Ti", "3f", 0.3954, 0, 0], ["Ti", "3g", 0.7465, 0, 0.5], ["Co", "1a", 0, 0, 0], ["Ga", "2d", "1/3", "2/3", 0.5]]}}, "values": {"formation_energy_eV_per_atom": -0.376, "energy_above_hull_meV_per_atom": 22, "cohesive_energy_eV_per_atom": 4.65, "band_gap_eV": 0.0, "states_at_fermi_level_per_eV_per_atom": 1.06, "unenhanced_sommerfeld_coefficient_mJ_per_K2_per_mol_of_atoms": 2.51, "density_g_per_cm3": 5.65, "volume_Å3_per_atom": 15.87, "magnetic_order": "antiferromagnetic", "kind_of_order_is_decided_in_this_method": true, "net_moment_μB_per_formula_unit": 0.0, "dimensions_of_bonding": 3, "is_polar": false, "nearest_neighbours_Å": {"Ti–Co": 2.4, "Ti–Ga": 2.72}, "neighbours": {"Ti1": "4 Ga at 2.72 Å, 1 Co at 2.90 Å and 8 Ti (4 at 2.97, 2 at 3.00 and 2 at 3.09 Å)", "Ti2": "2 Co at 2.40 Å (80° apart), 2 Ga at 2.79 Å and 10 Ti at 2.97 to 3.18 Å", "Co": "9 Ti (6 at 2.40 and 3 at 2.90 Å)", "Ga": "9 Ti (6 at 2.72 and 3 at 2.79 Å) and 2 Ga at 3.09 Å"}, "shortest_distances_of_other_pairs_Å": {"Co–Co": 3.09}, "lowest_mixture_of_other_formulas": [{"formula": "Ti3Ga", "space_group": "P6_3/mmc", "share_of_atoms": 0.444, "formation_energy_eV_per_atom": -0.346, "structure_is_from": "the Materials Project"}, {"formula": "Ti2Ga", "space_group": "P6_3/mmc", "share_of_atoms": 0.333, "formation_energy_eV_per_atom": -0.46, "structure_is_from": "the Materials Project"}, {"formula": "TiCo", "space_group": "Pm-3m", "share_of_atoms": 0.222, "formation_energy_eV_per_atom": -0.408, "structure_is_from": "the Materials Project"}], "energy_above_that_mixture_meV_per_atom": 22}, "notes_on_the_results": {"notes": ["The relaxed crystal is itself among the listed phases, one built by analogy with a form of Hf₆CoGa₂."]}, "run_times": {"relaxation_and_ground_state": ["The learned potential PET-OMat, first guess at the structure, which DFT may not use (9 atoms): 10 s on 4 vCPUs (AMD EPYC).", "r²SCAN single point, 9 runs (9 atoms): from 14 s (468 k-points, light settings) to 86 s (784 k-points, spin-polarised) on 4 vCPUs (AMD EPYC), summing to 7.0 min.", "r²SCAN single point, 5 runs (18 atoms, spin-polarised): from 24 s (252 k-points, light settings) to 70 s (320 k-points) on 16 vCPUs (AMD EPYC), summing to 4.3 min.", "r²SCAN relaxation, 5 runs (spin-polarised, 5 steps): from 24 s (9 atoms, 300 k-points) to 53 s (18 atoms, 135 k-points) on 16 vCPUs (AMD EPYC), summing to 2.7 min.", "r²SCAN single point with band energies (18 atoms, 320 k-points, bands at 153 k-points, spin-polarised): 1.9 min on 16 vCPUs (AMD EPYC).", "Together these used 2.9 vCPU-hours."]}}